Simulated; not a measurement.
{"title": "Dissociative adsorption, on bare wurtzite ZnO(10-10): AlMe₂(OiPr) monomer dissociates at its bond to Me", "sort": "dissociative adsorption", "process": "Steps of this sort occur in chemical vapour and atomic layer deposition. These molecules and this surface are one of many combinations that were calculated for comparison, and need not be a working process.", "equation": "AlMe₂(OiPr) → AlMe(OiPr)* + Me*", "notation": "A star marks what is bound to the surface. Me is methyl and OiPr is isopropoxo. AlMe₂(OiPr) arrives as a monomer. Such compounds can form dimers or chains, and the energies leave out what it takes to part those.", "surface": "bare wurtzite ZnO(10-10)", "molecules": ["AlMe₂(OiPr), isopropoxodimethylaluminium (DMAI)"], "series": [{"series": "on several surfaces: AlMe₂(OiPr) monomer dissociates at its bond to Me", "what_changes": "the surface", "here": "bare wurtzite ZnO(10-10)"}, {"series": "on bare wurtzite ZnO(10-10): a precursor of Al dissociates at its bond to Me", "what_changes": "the rest of the precursor", "here": "AlMe₂(OiPr) monomer"}], "method": {"slab": "The slab was cut from the bulk crystal, with 4 bilayers, of which the lowest 2 are held. Its back is bare and relaxed. The cell has r²SCAN+rVV10's own lattice constants. For this record DFT relaxed all but the 64 held atoms of the slab's 128 (Zn₆₄O₆₄), in a periodic cell of 12.90 by 10.39 Å at 90° (1.34 nm²) that is 27.5 Å high.", "dft": "Plane-wave PAW DFT in our DFT code, with a cutoff of 540 eV (around which the plane waves fade out), the Γ point alone, Gaussian smearing of 0.01 eV and a dipole correction. Each gas is one molecule in a box, at the same cutoff. Structures were converged on r²SCAN+rVV10's own forces, to 0.03 eV/Å unless a doubt says otherwise, by our optimiser, in which a learned potential only chooses the next point. Each energy is then a single point with a search for lower electronic states, magnetic ones included. The values in HSE06-D3(BJ), rev-vdW-DF2, RPBE and ωB97M-V are such single points on r²SCAN+rVV10's structures, and not those methods' own minima or saddles. RPBE has no dispersion term, so can put a state that dispersion binds, as it does a large adsorbed molecule, far too high.", "search": "Paths were searched with the potential PET-MAD (PET-MAD-S 1.6, learned from r²SCAN without spin), with D3(BJ) added. From 8 choices of reacting atoms it relaxed 224 poses with the bonds half made, tried to climb from 32 of them to saddles, and drove the bonds from 20 other starts, and found 22 paths, repeats included. The choices were of these sorts: with the molecule's Al brought to an O atom bonded to three Zn, and its C to a Zn atom bonded to three O, across the bond between those; with the molecule's Al brought to an O atom bonded to three Zn, and its C to a Zn atom bonded to three O; with the molecule's Al brought to an O atom bonded to four Zn, and its C to a Zn atom bonded to three O, across the bond between those. A second learned potential made 189 further searches for saddles and relaxed 200 poses of the adsorbed gas. 7 of the lowest paths were then tried in DFT. The record gives one that runs downhill from the gas if there is one, and otherwise the lowest, preferring those without side reactions. Each saddle has a negative curvature in DFT, and was followed down on both sides. A lower path, or another reaction altogether, may exist. Any barrier between the gas and the path's start wasn't searched for in DFT.", "zero_point_terms": "They are harmonic, from the vibrations of 16 atoms at and around the reacting bonds, with all the others held. Each is for r²SCAN+rVV10's own states, and needn't suit a method whose value is between others. None is given for a value whose free molecule isn't wholly among those atoms.", "warnings": "The optimiser's points go through the program's interface for dynamics, which can warn of a trajectory's energy whenever the search jumps to an unrelated structure. A real change of electronic state at a given structure shows against its single point, and is then listed as a doubt."}, "known_errors": ["This sort of step missed our check against measurements. Against 2 measured activation energies of water's and methanol's sticking on Si(001), with zero-point terms added, r²SCAN+rVV10 was off by 0.45 eV on average (123% of their mean size), and too low in each. On the same structures the error was 0.27 eV (74%) in HSE06-D3(BJ), 0.33 eV (92%) in rev-vdW-DF2, 0.15 eV (40%) in RPBE. An apparent activation energy of sticking is only a rough measure of the saddle's energy from the gas. No precursor was checked.", "In 97 random steps of this kind, searched with one potential, a second search with twice the tries found a path more than 0.1 eV lower, or one with no barrier, in 16, where barriers averaged 0.9 eV. Three slower ones hadn't ended, and neither search can find a mechanism that wasn't among its routes.", "On our structures, mostly of non-metals, VASP's single points repeated 133 of r²SCAN+rVV10's barriers to 0.008 eV on average (1% of their mean size), and 159 reaction energies to 0.012 eV (1%). A finer k-mesh moved such values by under 0.01 eV on average (under 1%), and by 0.17 eV at most.", "Energies are electronic ones, extrapolated to no smearing, with no zero-point, thermal or entropy terms and no spin–orbit coupling. They hold for this slab and coverage, and the slab's size wasn't varied for this case."], "reacting_bonds": {"site_and_mechanism": "with the molecule's Al brought to an O atom bonded to three Zn, and its C to a Zn atom bonded to three O, across the bond between those", "bonds_to_form": ["Al129–O128", "C134–Zn120"], "bonds_to_break": ["Al129–C134"], "bonds_free_to_break_or_stay": ["O128–Zn120"]}, "outcome": "One saddle was found on the path.", "values": [{"quantity": "barrier", "definition": "The energy of the saddle less that of the path's start.", "eV": {"r²SCAN+rVV10": 0.23, "HSE06-D3(BJ)": 0.32, "rev-vdW-DF2": 0.16, "RPBE": 0.16, "ωB97M-V": 0.22}, "agreement": "The slab's 4 methods with dispersion span 0.16 eV, or 70% of r²SCAN+rVV10's value.", "zero_point_term_to_add_eV": {"r²SCAN+rVV10": 0.0}}, {"quantity": "saddle's energy from the gas", "definition": "The energy of the saddle less that of the reactants apart. It's negative where the saddle lies below the gas's level.", "eV": {"r²SCAN+rVV10": -3.02, "HSE06-D3(BJ)": -2.99, "rev-vdW-DF2": -2.64, "RPBE": -1.28, "ωB97M-V": -3.07}, "agreement": "The slab's 4 methods with dispersion agree on the sign, and span 0.43 eV, or 14% of r²SCAN+rVV10's value. RPBE, without dispersion, has the same sign as r²SCAN+rVV10."}, {"quantity": "reverse barrier", "definition": "The energy of the saddle less that of the path's end.", "eV": {"r²SCAN+rVV10": 0.63, "HSE06-D3(BJ)": 0.6, "rev-vdW-DF2": 0.66, "RPBE": 0.68, "ωB97M-V": 0.63}, "agreement": "The slab's 4 methods with dispersion span 0.06 eV, or 10% of r²SCAN+rVV10's value.", "zero_point_term_to_add_eV": {"r²SCAN+rVV10": -0.01}}, {"quantity": "adsorption energy", "definition": "The energy of the path's start less that of the reactants apart. It's negative where the gas binds, before it reacts. Only places near the reacting sites were searched.", "eV": {"r²SCAN+rVV10": -3.25, "HSE06-D3(BJ)": -3.31, "rev-vdW-DF2": -2.8, "RPBE": -1.44, "ωB97M-V": -3.29}, "agreement": "The slab's 4 methods with dispersion agree on the sign, and span 0.51 eV, or 16% of r²SCAN+rVV10's value. RPBE, without dispersion, has the same sign as r²SCAN+rVV10."}, {"quantity": "reaction energy", "definition": "The energy of the path's end less that of the reactants apart. It's negative where the step releases energy. The product is the minimum in which this path ends, and may not be the lowest.", "eV": {"r²SCAN+rVV10": -3.65, "HSE06-D3(BJ)": -3.59, "rev-vdW-DF2": -3.3, "RPBE": -1.97, "ωB97M-V": -3.71}, "agreement": "The slab's 4 methods with dispersion agree on the sign, and span 0.41 eV, or 11% of r²SCAN+rVV10's value. RPBE, without dispersion, has the same sign as r²SCAN+rVV10."}], "rate_constants": {"about": "log₁₀ of rates in s⁻¹ over one saddle at one site, by harmonic transition-state theory. Each takes its method's energies, and r²SCAN+rVV10's quantum vibrations of the atoms that the zero-point terms cover, with those under 50 cm⁻¹ raised to that. The spread is that of the methods with dispersion. It isn't the whole error, since tunnelling, other paths, anharmonic motion and the other atoms' entropy are left out. None is given where a barrier is too low for the theory, or from a molecule that the method binds by under 3kT. They haven't been checked against measurements, and aren't rates of growth or etching.", "tables": [{"of": "From the path's start over the saddle. The molecule can desorb instead, so this doesn't rank gases by how readily they react.", "rates": [{"celsius": 100, "log10_per_second": {"r²SCAN+rVV10": 9.1, "HSE06-D3(BJ)": 7.9, "rev-vdW-DF2": 10.1, "RPBE": 10.1, "ωB97M-V": 9.2}, "spread_in_decades": 2.2}, {"celsius": 200, "log10_per_second": {"r²SCAN+rVV10": 9.7, "HSE06-D3(BJ)": 8.8, "rev-vdW-DF2": 10.6, "RPBE": 10.5, "ωB97M-V": 9.9}, "spread_in_decades": 1.8}, {"celsius": 300, "log10_per_second": {"r²SCAN+rVV10": 10.2, "HSE06-D3(BJ)": 9.4, "rev-vdW-DF2": 10.9, "RPBE": 10.9, "ωB97M-V": 10.3}, "spread_in_decades": 1.5}, {"celsius": 400, "log10_per_second": {"r²SCAN+rVV10": 10.5, "HSE06-D3(BJ)": 9.8, "rev-vdW-DF2": 11.1, "RPBE": 11.1, "ωB97M-V": 10.6}, "spread_in_decades": 1.3}]}, {"of": "Backwards from the path's end over the saddle.", "rates": [{"celsius": 100, "log10_per_second": {"r²SCAN+rVV10": 3.8, "HSE06-D3(BJ)": 4.2, "rev-vdW-DF2": 3.5, "RPBE": 3.1, "ωB97M-V": 3.8}, "spread_in_decades": 0.7}, {"celsius": 200, "log10_per_second": {"r²SCAN+rVV10": 5.6, "HSE06-D3(BJ)": 5.9, "rev-vdW-DF2": 5.3, "RPBE": 5.0, "ωB97M-V": 5.6}, "spread_in_decades": 0.6}, {"celsius": 300, "log10_per_second": {"r²SCAN+rVV10": 6.8, "HSE06-D3(BJ)": 7.1, "rev-vdW-DF2": 6.6, "RPBE": 6.3, "ωB97M-V": 6.8}, "spread_in_decades": 0.5}, {"celsius": 400, "log10_per_second": {"r²SCAN+rVV10": 7.6, "HSE06-D3(BJ)": 7.8, "rev-vdW-DF2": 7.4, "RPBE": 7.2, "ωB97M-V": 7.6}, "spread_in_decades": 0.4}]}]}, "notes": ["Where two minima follow each other on the path, the saddle between them wasn't located. They can differ in conformation or in bonding.", "A separate search over sites and conformers found no product of this equation alone that lies more than 0.05 eV below this path's."], "states": {"about": "All of these are r²SCAN+rVV10's, unless a key names another method. An atom's number is its place in the cell, and a bonded neighbour is any atom within about 1.3 times the sum of the covalent radii, which at a saddle can be a mere contact. Energies count from the surface before the step, with any arriving gas far away. An imaginary wavenumber is from DFT's curvature along a direction that the optimiser's model gave, so its size is a lower limit. A slab's gap and edges are those of the whole thin slab at its k-points, surface states and underside included, so they aren't the material's own. Where a molecule has no bound empty level, its LUMO is a state of its box. The dipole is the whole cell's, and is positive where its positive end is on top.", "in_order": [{"state": "the surface before the step", "is": "a minimum", "lengths_Å": {"O128–Zn120": 1.84}, "bonded_neighbours_Å": {"Zn120": "O128 1.84, O106 1.91, O112 1.91", "O128": "Zn120 1.84, Zn98 1.91, Zn104 1.91"}, "bader_charges_e": {"Zn120": 1.25, "O128": -1.24}, "gap_eV": {"r²SCAN+rVV10": 1.26, "HSE06-D3(BJ)": 2.55}, "band_edges_from_the_vacuum_eV": {"r²SCAN+rVV10": {"highest_filled": -5.89, "lowest_empty": -4.63}, "HSE06-D3(BJ)": {"highest_filled": -6.7, "lowest_empty": -4.15}}, "dipole_e_Å": -0.01}, {"state": "the arriving gas", "is": "a molecule of AlC₅H₁₃O", "lengths_Å": {"Al129–C134": 1.95}, "bonded_neighbours_Å": {"Al129": "O141 1.70, C130 1.94, C134 1.95", "C134": "H135 1.09, H137 1.09, H136 1.09, Al129 1.95"}, "bader_charges_e": {"Al129": 2.4, "C134": -0.75}, "homo_lumo_gap_eV": {"r²SCAN+rVV10": 5.97, "HSE06-D3(BJ)": 6.39}}, {"state": "the path's start", "is": "a minimum", "energy_eV": -3.25, "lengths_Å": {"Al129–O128": 1.84, "C134–Zn120": 3.62, "Al129–C134": 1.97, "O128–Zn120": 1.91}, "bonded_neighbours_Å": {"Zn120": "O112 1.88, O106 1.88, O128 1.91", "O128": "Al129 1.84, Zn120 1.91, Zn98 2.01, Zn104 2.02", "Al129": "O141 1.82, O128 1.84, C130 1.96, C134 1.97", "C134": "H136 1.09, H137 1.10, H135 1.10, Al129 1.97"}, "bader_charges_e": {"Zn120": 1.26, "O128": -1.43, "Al129": 2.47, "C134": -0.71, "sum over the atoms from the gas": 0.11}, "gap_eV": {"r²SCAN+rVV10": 1.29, "HSE06-D3(BJ)": 2.39}, "dipole_e_Å": 0.06, "other_bonds_since_the_reactants": "Zn119–O141 formed"}, {"state": "intermediate 1", "is": "a minimum", "energy_eV": -3.11, "lengths_Å": {"Al129–O128": 1.76, "C134–Zn120": 2.18, "Al129–C134": 2.15, "O128–Zn120": 2.02}, "other_bonds_since_the_reactants": "Zn119–O141 formed"}, {"state": "the saddle", "is": "a saddle", "energy_eV": -3.02, "lengths_Å": {"Al129–O128": 1.73, "C134–Zn120": 2.0, "Al129–C134": 2.77, "O128–Zn120": 2.14}, "angles_deg": {"C134–Al129–O128": 83, "Zn120–O128–Al129": 98, "Al129–C134–Zn120": 74, "O128–Zn120–C134": 96}, "imaginary_wavenumber_per_cm": 58, "bonded_neighbours_Å": {"Zn120": "O106 1.97, O112 2.00, O128 2.14, C134 2.00", "O128": "Al129 1.73, Zn98 1.99, Zn104 2.00, Zn120 2.14", "Al129": "O128 1.73, O141 1.77, C130 1.93", "C134": "H137 1.09, H135 1.10, H136 1.11, Zn120 2.00"}, "bader_charges_e": {"Zn120": 1.14, "O128": -1.5, "Al129": 2.46, "C134": -0.39, "sum over the atoms from the gas": 0.43}, "gap_eV": {"r²SCAN+rVV10": 1.31, "HSE06-D3(BJ)": 2.6}, "dipole_e_Å": 0.48, "other_bonds_since_the_reactants": "Zn119–O141 formed"}, {"state": "the path's end", "is": "a minimum", "energy_eV": -3.65, "lengths_Å": {"Al129–O128": 1.81, "C134–Zn120": 1.96, "Al129–C134": 3.85, "O128–Zn120": 2.12}, "bonded_neighbours_Å": {"Zn120": "C134 1.96, O106 2.03, O112 2.04, O128 2.12", "O128": "Al129 1.81, Zn98 2.00, Zn104 2.01, Zn120 2.12", "Al129": "O141 1.81, O128 1.81, O122 1.88, C130 1.95", "C134": "H136 1.09, H137 1.09, H135 1.09, Zn120 1.96"}, "bader_charges_e": {"Zn120": 1.08, "O128": -1.46, "Al129": 2.5, "C134": -0.34, "sum over the atoms from the gas": 0.56}, "gap_eV": {"r²SCAN+rVV10": 1.3, "HSE06-D3(BJ)": 2.23}, "dipole_e_Å": 0.21, "other_bonds_since_the_reactants": "Zn119–O141 and O122–Al129 formed"}]}, "structures": {"about": "Positions in Å of the reacting groups and the atoms that hold them, with the vacuum along +z. The slab is periodic in its plane, so two bonded atoms may be printed a cell apart. The minima and saddles are r²SCAN+rVV10's.", "the path's start": "Zn98 12.95 10.41 14.42; Zn104 9.65 10.42 14.43; O106 12.90 7.12 14.36; O112 9.67 7.13 14.36; Zn119 11.27 13.03 15.39; Zn120 11.29 7.88 14.97; O122 14.52 9.75 15.25; O128 11.31 9.75 15.37; Al129 11.29 10.13 17.16; C130 12.99 9.66 18.03; H131 12.93 9.86 19.11; H132 13.87 10.18 17.64; H133 13.21 8.58 17.95; C134 9.72 9.22 17.95; H135 9.70 8.16 17.64; H136 8.76 9.65 17.66; H137 9.77 9.19 19.04; C138 9.37 13.25 18.06; C139 10.75 12.64 18.23; C140 11.82 13.67 18.54; O141 11.10 11.93 17.02; H142 9.38 14.03 17.29; H143 9.02 13.72 18.99; H144 8.65 12.47 17.79; H145 10.71 11.90 19.04; H146 12.79 13.19 18.64; H147 11.87 14.41 17.73; H148 11.59 14.20 19.47", "the saddle": "Zn98 13.01 10.41 14.24; Zn104 9.67 10.35 14.42; O106 12.80 7.17 14.42; O112 9.73 7.14 14.34; Zn119 11.27 13.01 15.29; Zn120 11.25 7.68 15.52; O122 14.46 9.77 15.32; O128 11.40 9.80 15.25; Al129 11.80 10.21 16.89; C130 13.05 9.70 18.27; H131 12.58 9.66 19.26; H132 13.87 10.43 18.31; H133 13.49 8.72 18.07; C134 10.64 7.75 17.42; H135 9.77 7.08 17.45; H136 10.22 8.71 17.79; H137 11.35 7.40 18.17; C138 9.92 13.44 18.26; C139 11.22 12.67 18.23; C140 12.44 13.56 18.27; O141 11.24 11.88 17.00; H142 9.88 14.16 17.43; H143 9.83 14.01 19.19; H144 9.06 12.77 18.19; H145 11.25 11.96 19.06; H146 13.36 12.98 18.21; H147 12.42 14.28 17.45; H148 12.46 14.13 19.21", "the path's end": "Zn98 12.83 10.41 14.02; Zn104 9.76 10.30 14.58; O106 12.83 7.20 14.38; O112 9.73 7.14 14.34; Zn119 11.44 12.96 15.30; Zn120 11.26 7.65 15.59; O122 14.24 9.88 15.44; O128 11.52 9.74 15.38; Al129 12.79 10.21 16.58; C130 13.14 9.31 18.27; H131 12.30 9.32 18.97; H132 13.99 9.78 18.77; H133 13.41 8.25 18.13; C134 10.83 6.99 17.39; H135 10.01 6.27 17.32; H136 10.53 7.80 18.06; H137 11.68 6.47 17.84; C138 10.80 13.01 18.28; C139 12.24 12.58 18.12; C140 13.20 13.75 18.23; O141 12.40 11.96 16.81; H142 10.55 13.80 17.57; H143 10.62 13.41 19.28; H144 10.13 12.15 18.14; H145 12.49 11.83 18.87; H146 14.24 13.42 18.11; H147 12.99 14.50 17.46; H148 13.11 14.23 19.20"}, "run_times": ["search for the step's paths with the learned potential PET-MAD and D3(BJ) (148 atoms): 5,357 s on 16 vCPUs (AMD EPYC).", "first guesses at the step's saddles with the learned potential PET-MAD and D3(BJ) (148 atoms): 557 s on 16 vCPUs (AMD EPYC).", "searches for saddles and their ends with a learned potential, and not DFT, 3 runs (148 atoms): 48 to 383 s each on one shared H100.", "turning groups about their bonds, with no energies: 4 s on 4 vCPUs (AMD EPYC).", "relaxations with a learned potential, and not DFT, 2 runs (148 atoms): 54 to 69 s each on one shared H100.", "checks of the proposed structures with the learned potential PET-MAD and D3(BJ), 2 runs (148 atoms): 18 to 213 s each on 8 vCPUs (Intel Xeon).", "r²SCAN+rVV10 relaxation in our DFT code, with the learned potential PET-MAD choosing the steps, 9 runs (128 to 148 atoms): 35 to 169 s each on 16 vCPUs (AMD EPYC, Intel Xeon).", "r²SCAN+rVV10 single point in our DFT code, with a search for lower electronic states, 13 runs (128 to 148 atoms): 58 to 224 s each on 16 vCPUs (AMD EPYC, Intel Xeon).", "r²SCAN+rVV10 relaxation of a molecule in our DFT code, with the learned potential PET-MAD choosing the steps (20 atoms): 46 s on 8 vCPUs (AMD EPYC).", "r²SCAN+rVV10 single point of a molecule in our DFT code, with a search for lower electronic states (20 atoms): 35 s on 8 vCPUs (AMD EPYC).", "r²SCAN+rVV10 search for saddles and their ends in our DFT code, with the learned potential PET-MAD choosing the steps (148 atoms): 3,839 s on 16 vCPUs (Intel Xeon).", "search for the lowest product with the learned potential PET-MAD and D3(BJ) (148 atoms): 756 s on 16 vCPUs (AMD EPYC).", "rev-vdW-DF2 single point of a molecule in our DFT code, with a search for lower electronic states (20 atoms): 29 s on 8 vCPUs (AMD EPYC).", "RPBE single point of a molecule in our DFT code, with a search for lower electronic states (20 atoms): 18 s on 8 vCPUs (AMD EPYC).", "HSE06-D3(BJ) single point of a molecule in our DFT code, with a search for lower electronic states (20 atoms): 15 s on one H200.", "ωB97M-V single point of a molecule in our DFT code, with a search for lower electronic states (20 atoms): 18 s on one H200.", "rev-vdW-DF2 single point in our DFT code, with a search for lower electronic states (128 atoms): 68 s on 16 vCPUs (AMD EPYC).", "RPBE single point in our DFT code, with a search for lower electronic states (128 atoms): 93 s on 16 vCPUs (Intel Xeon).", "HSE06-D3(BJ) single point in our DFT code, with a search for lower electronic states (128 atoms): 14 s on one H200.", "ωB97M-V single point in our DFT code, with a search for lower electronic states (128 atoms): 31 s on one H200.", "rev-vdW-DF2 single points on 3 structures in our DFT code, with a search for lower electronic states (148 atoms): 192 s on 16 vCPUs (AMD EPYC).", "RPBE single points on 3 structures in our DFT code, with a search for lower electronic states (148 atoms): 182 s on 16 vCPUs (Intel Xeon).", "HSE06-D3(BJ) single points on 3 structures in our DFT code, with a search for lower electronic states (148 atoms): 65 s on one H100.", "ωB97M-V single points on 3 structures in our DFT code, with a search for lower electronic states (148 atoms): 106 s on one H100.", "r²SCAN+rVV10 force constants by finite differences in our DFT code, 4 runs (128 to 148 atoms): 434 to 3,196 s each on 16 vCPUs (AMD EPYC, Intel Xeon).", "r²SCAN+rVV10 force constants by finite differences in our DFT code (20 atoms): 292 s on 8 vCPUs (AMD EPYC)."]}